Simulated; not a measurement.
{"step": "H2* → 2 H*", "covered_by": "CH3*, 7 in the cell, or 7.7 a nm²", "face": "CoAl(110)", "about": "Part of a network of reactions for the thermal atomic layer deposition of CoAl on itself. The slab was cut from the crystal at rev-vdW-DF2's lattice (a = 2.839 Å), and is 6.2 Å thick, with its lowest 50% of atoms held and Al and Co outermost. It's the face that NiAl and RhAl have lowest in rev-vdW-DF2, and its surface energy is 5% above that of CoAl's own lowest, (210), at the middle of the film's range of chemical potentials. In rev-vdW-DF2's tests of this slab with Cl, CO and an adatom, a finer k-mesh than the energies' moved an energy of adsorption by up to 0.02 eV (0.8%), a wider cell (where the site was the same) by 0.006 eV (0.3%), and more held layers by 0.04 eV (1.9%), where the percentages are of those energies' mean size. The clean slab has no moment in rev-vdW-DF2, but r²SCAN+rVV10 has a magnetic state that is 41 meV an atom lower, which isn't used.", "method": "Plane-wave PAW DFT in our DFT code. rev-vdW-DF2 made the structures and vibrations, from starts that learned potentials proposed, and r²SCAN+rVV10, optB88-vdW and RPBE are single points on those structures. optB88-vdW is close kin to rev-vdW-DF2, so their agreement shows little. RPBE has no dispersion, so it binds large fragments too weakly, to the slab and to each other. A star marks what is adsorbed. Energies are electronic, with no zero-point energy unless they say so. PET-MAD ran with D3 dispersion. The slab is Al32Co32, with its lowest 32 atoms held, in a cell of 0.91 nm² by 22.5 Å, with a dipole correction. Its k-mesh is 2×2 shifted for structures and 3×3 shifted for energies, which are extrapolated from a Gaussian smearing of 0.2 eV. Each energy had a search for lower electronic states. rev-vdW-DF2's also tested for a magnet, and the other methods have spin only where it found one. In a bond or a structure the slab's atoms are marked (s) and the layer's (l), and z is from the slab's highest atom under the layer alone. Atoms count as bonded within 1.22 times the sum of their covalent radii plus 0.1 Å, and hollows of different stacking aren't told apart. Wavenumbers are with the slab held still, so by the reduced mass the stretch of a bond to one of its atoms is too low, by up to about half where that atom is much the lighter. The layer is held still too, so the stretch of a heavy atom's bond to one of its light atoms can be several times too low. The layer's copies are spectators, and whatever the equation names is added to them. Every structure has that same count, which stay whole on the slab but are arranged anew, and its energy is taken against the layer alone, as its own search arranged it, which needn't be the lowest way. What is added can squeeze the spectators into the rest of a small cell, which can cost more than on a wide face at this coverage. Only a metal atom that is added, bare or in a complex, may bond to spectators, and not if one of its ligands is their like. Any other bond to one counts as another species, and so as another step. Whether such a layer would form, or last at a process's temperature, isn't tested here. Each reactant and product is at its lowest found, in a cell of its own with the whole layer. But H2* was sought by landing the free molecule, so a lower form may lie behind a barrier. A path may pass through such a form, and the values still count from the given one.", "the_layer_alone_in_rev-vdW-DF2": {"copies_by_their_bonds": {"C to 1 Al and 1 Co": 4, "C to 1 Co": 2, "C to 1 Al and 2 Co": 1}}, "search": "The learned potential PET-MAD began 18 scans and 40 guesses with the bonds half made, tried tops in 32 further arrangements of the spectators, and refined the lowest. DFT tried 3 of its lowest paths, and a lower one may exist. Moves between sites, of the spectators too, are taken to be faster than the step.", "known_errors": ["Against 15 barriers of small molecules on Ru, Rh, Ir and NiAl, derived from measurements (three are those of functionals that match molecular beams, one of them RPBE), the mean absolute error was 0.41 eV (46% of the mean size) in rev-vdW-DF2, 0.50 (55%) in r²SCAN+rVV10, 0.35 (39%) in optB88-vdW and 0.16 (18%) in RPBE. On average rev-vdW-DF2 put the 7 from the gas 0.56 eV (77%) too low, the 5 splittings on the surface 0.29 eV (31%) too low and the 3 recombinations 0.28 eV (22%) too high. In rev-vdW-DF2, 29 differences between them of over 0.2 eV (0.87 on average) were 58% off, and 86% had the right sign. So rev-vdW-DF2 missed our pass mark (0.2 eV and 25%, with differences under 50% off and 85% right in sign). RPBE met it. Trends between faces are barely tested. No measured case had a halogen, a precursor or a large ligand, or was on Mo or a silicide.", "That check is of clean faces. Among spectators only two values were checked, water's binding among O on Ru and CO's barrier to burning among O on Rh (with 0.44 of a layer, against the measured 0.5), and the mean absolute error was 0.18 eV (20% of the mean size) in rev-vdW-DF2, 0.33 (37%) in r²SCAN+rVV10, 0.18 (21%) in optB88-vdW and 0.27 (30%) in RPBE. These are too few for a pass.", "A lower arrangement may exist. A fragment that is no step's reactant has seldom had such a start.", "Of 161 random states and tops on covered faces, a search twice as long from another seed found one lower by over 0.1 eV for 29 (18%), by 1.12 eV at most, and only a higher one for 25. It found one for 1 of the 2 that had none.", "In 14 random cases with no spin in the narrower cells, VASP's r²SCAN+rVV10 gave the saddles' heights over their two ends within 0.008 eV of this program's on average (1.0% of their mean size), and 0.04 eV at worst."], "outcome": "The top is a saddle that was converged on DFT's forces, with a negative curvature along its mode. DFT relaxations from its two sides gave the structures before and after it. Those could stop at 0.05 eV/Å, so either may be a shelf and no true minimum.", "top_above_the_reactants_eV": {"covered": {"rev-vdW-DF2": 1.19, "r²SCAN+rVV10": 1.14, "optB88-vdW": 1.29, "RPBE": 1.46, "range": "0.32 eV, 25% of their mean size (0.15 eV without RPBE)"}, "clean": {"rev-vdW-DF2": 0.07, "r²SCAN+rVV10": 0.01, "optB88-vdW": 0.08, "RPBE": 0.15}}, "top_above_the_free_molecule_eV": {"covered": {"rev-vdW-DF2": 1.13, "r²SCAN+rVV10": 1.08, "optB88-vdW": 1.2, "RPBE": 1.48, "range": "0.40 eV, 33% of their mean size (0.12 eV without RPBE)", "signs": "agree"}, "clean": {"rev-vdW-DF2": 0.03, "r²SCAN+rVV10": -0.03, "optB88-vdW": 0.03, "RPBE": 0.15}}, "top_above_the_products_eV": {"covered": {"rev-vdW-DF2": 2.05, "r²SCAN+rVV10": 2.32, "optB88-vdW": 2.04, "RPBE": 2.09, "range": "0.28 eV, 13% of their mean size (0.28 eV without RPBE)"}, "clean": {"rev-vdW-DF2": 1.5, "r²SCAN+rVV10": 1.68, "optB88-vdW": 1.38, "RPBE": 1.35}}, "reaction_energy_eV": {"covered": {"rev-vdW-DF2": -0.86, "r²SCAN+rVV10": -1.18, "optB88-vdW": -0.75, "RPBE": -0.63, "range": "0.55 eV, 64% of their mean size (0.43 eV without RPBE)", "signs": "agree"}, "clean": {"rev-vdW-DF2": -1.43, "r²SCAN+rVV10": -1.67, "optB88-vdW": -1.3, "RPBE": -1.2}}, "rise_of_the_top_from_the_clean_face_eV": {"rev-vdW-DF2": 1.1, "r²SCAN+rVV10": 1.11, "optB88-vdW": 1.18, "RPBE": 1.32, "range": "0.22 eV, 19% of their mean size (0.08 eV without RPBE)", "signs": "agree"}, "rates": {"about": "By transition-state theory, at kT/h over the highest in free energy of the top and the two sides, with no tunnelling, diffusion or count of equivalent paths. Where two fragments meet, a constant is per site, and is to be multiplied by both coverages. The adsorbate's atoms vibrate harmonically on a rigid slab, with imaginary modes and those under 50 cm⁻¹ raised to that, which understates the entropy of what is loosely bound. They leave out the layer's own vibrations and the entropy of its arrangements.", "°C": [200, 300, 400], "forward": {"rev-vdW-DF2_zero_point_change_to_the_top_eV": -0.02, "rev-vdW-DF2_prefactor_over_the_top_at_300_°C_per_s": "3.1e+10", "log10_rate_constant_per_s": {"rev-vdW-DF2": [-1.9, 0.2, 1.6], "r²SCAN+rVV10": [-1.3, 0.7, 2.0], "optB88-vdW": [-2.9, -0.7, 0.9], "RPBE": [-4.7, -2.1, -0.4], "range": [3.4, 2.8, 2.4], "range_without_RPBE": [1.6, 1.4, 1.1]}}, "backward": {"rev-vdW-DF2_zero_point_change_to_the_top_eV": -0.11, "rev-vdW-DF2_prefactor_over_the_top_at_300_°C_per_s": "1.5e+13", "log10_rate_constant_per_s": {"rev-vdW-DF2": [-7.6, -3.9, -1.3], "r²SCAN+rVV10": [-10.5, -6.3, -3.3], "optB88-vdW": [-7.5, -3.8, -1.2], "RPBE": [-8.0, -4.3, -1.6], "range": [3.0, 2.5, 2.1], "range_without_RPBE": [3.0, 2.5, 2.1]}}, "from_the_gas": {"about": "Of an ideal gas that is trapped at every collision, and then either leaves or takes this step, on 15 sites a nm². It assumes a free way to where the path begins, which may be a ready hole in the layer, so the real chance may be orders of magnitude lower.", "collisions_per_site_and_s_at_10_Pa": [57000.0, 52000.0, 48000.0], "log10_chance_per_collision_if_the_way_in_is_free": {"rev-vdW-DF2": [-13.7, -11.7, -10.2], "r²SCAN+rVV10": [-13.2, -11.2, -9.8], "optB88-vdW": [-14.5, -12.3, -10.8], "RPBE": [-17.4, -14.7, -12.8], "range": [4.2, 3.5, 3.0], "range_without_RPBE": [1.3, 1.1, 1.0]}}}, "in_rev-vdW-DF2": {"apart": {"H2*": "it lies clear of the slab", "H*": "H to 1 Al and 2 Co"}, "along_the_path": {"before": {"eV_against_the_top_on_the_structures_mesh": -1.19, "parting_H1–H2_Å": 0.75, "bonded": "it lies clear of the slab"}, "top": {"eV_against_the_top_on_the_structures_mesh": 0.0, "parting_H1–H2_Å": 1.0, "bonded": "H to 1 Al; H to 1 Al and 1 Co"}, "after": {"eV_against_the_top_on_the_structures_mesh": -1.66, "parting_H1–H2_Å": 2.76, "bonded": "H to 1 Al and 2 Co; H to 2 Al and 1 Co"}}, "at_the_top": {"bonds_to_the_slab_Å": {"H1–Al(s)": [1.86], "H2–Co(s)": [1.74], "H2–Al(s)": [1.86]}, "bader_charge_e": -0.42, "bader_charges_e": {"H1": -0.29, "H2": -0.13}, "work_function_eV": {"the_layer_alone": 4.26, "with_it": 4.25}, "wavenumbers_cm-1": "935i 503 651 820 1241 1382", "to_the_nearest_spectators_Å": ["H1–H(l) 2.04", "H2–H(l) 2.16", "H2–C(l) 2.22"], "structure_Å": "H1 0.00 0.00 1.60; H2 0.57 -0.70 1.16; Al(s) 0.47 0.70 -0.06; Co(s) 1.43 -1.62 -0.03; H(l) 1.62 1.06 2.24; H(l) -0.77 -2.08 2.14; C(l) 2.35 -1.83 1.85"}}, "notes": ["On the clean face, the saddle's mode hardly changes the reacting H–H distance, so it's mainly another motion, such as a turn, a slide or an approach to the slab.", "The two faces' tops are bound in unlike ways, so their difference includes a change of path."], "doubts": ["Some of these results are doubtful; see the notes after them."], "notes_on_the_results": {"doubts": ["On PET-MAD 6 of 56 starts of H2* broke up, so it may split where it reaches the slab, as most of those starts put it in a ready hole in the layer. Its state is only the lowest that stayed whole.", "In rev-vdW-DF2 2 of 5 starts of H2* on the clean face didn't stay as they were. The lowest of those became 2 H*, 1.39 eV below the given state, which may be short-lived.", "On PET-MAD 16 of 40 starts of H2* on the clean face broke up, so it may split as it lands. Its state is only the lowest that stayed whole."]}, "run_times": ["a search for a fragment's layers with the learned potential PET-MAD (116 atoms): 4,839 s on 16 vCPUs (AMD EPYC).", "anneals by molecular dynamics, and relaxations with a learned potential, and not DFT (92 atoms): 87 s on one shared H100.", "relaxations with a learned potential, and not DFT (92 atoms): 2 s on one shared H100.", "rev-vdW-DF2 relaxation of a slab in our DFT code, 5 runs (92 atoms): 52 to 114 s each on 16 vCPUs (AMD EPYC).", "rev-vdW-DF2 single point on a slab in our DFT code, with a search for lower electronic states, 3 runs (92 to 94 atoms): 17 to 1,512 s each on 16 vCPUs (AMD EPYC, Intel Xeon).", "a search for a fragment's poses with the learned potential PET-MAD (66 atoms): 167 s on 16 vCPUs (AMD EPYC).", "a search for a step's saddles with the learned potential PET-MAD, 2 runs (66 to 94 atoms): 1,610 to 2,308 s each on 16 vCPUs (AMD EPYC).", "a search for a fragment's poses among spectators with the learned potential PET-MAD (94 atoms): 378 s on 16 vCPUs (Intel Xeon).", "rev-vdW-DF2 search for a saddle and its ends in our DFT code, with the learned potential PET-MAD choosing the steps (94 atoms): 1,701 s on 16 vCPUs (Intel Xeon).", "r²SCAN+rVV10 single point on a slab in our DFT code, with a search for lower electronic states, 2 runs (92 to 94 atoms): 74 to 101 s each on 16 vCPUs (AMD EPYC).", "optB88-vdW single point on a slab in our DFT code, with a search for lower electronic states, 2 runs (92 to 94 atoms): 39 to 54 s each on 16 vCPUs (AMD EPYC, Intel Xeon).", "RPBE single point on a slab in our DFT code, with a search for lower electronic states, 2 runs (92 to 94 atoms): 32 to 63 s each on 16 vCPUs (AMD EPYC, Intel Xeon).", "rev-vdW-DF2 force constants of an adsorbate by finite differences in our DFT code (94 atoms): 269 s on 16 vCPUs (Intel Xeon)."]}